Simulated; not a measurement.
{"formula": "Sr2CuO2F2", "space_group": "I4/mmm", "property": "electronic permittivity and Born charges", "method": {"name": "HSE06 perturbation theory, with the ions held, on the structure from r²SCAN, in its magnetic order and averaged over that order's domains", "program": "dft", "known_error": "In our tests of HSE06 on 15 magnetic insulators, beside four in which it gave no value or didn't finish, the electronic permittivity was typically 6% from the measured one, and no crystal's mean error was much over 10%, except in two compounds of Eu, whose values were 20 and 51% too high."}, "notes": ["The indices and the reflectance, at normal incidence, hold well below the gap and above the vibrations, and the polarisability is by Clausius and Mossotti's relation. A single permittivity is a mean over directions, and the single index and the reflectance follow from the mean electronic permittivity. The principal indices are listed lowest first, and the birefringence is their spread.", "Tensors have x along a and y in the plane of a and b, and a Born tensor is that of the atom at its site's listed position, with a row for each direction of the field.", "The structure's stability wasn't tested in HSE06.", "The remaining notes are on the crystal's structure and ground state.", "r²SCAN can choose the wrong magnetic order, or give one to a crystal that really has none."], "caution": "Some of these results are doubtful; see the notes after them.", "values": {"electronic_permittivity": 3.51, "refractive_index": 1.87, "principal_refractive_indices": [1.642, 1.979, 1.979], "birefringence": 0.336, "reflectance_below_the_gap": 0.092, "electronic_polarisability_Å3_per_formula_unit": 10.9, "electronic_permittivity_tensor": [[3.92, 0, 0], [0, 3.92, 0], [0, 0, 2.7]], "born_charges_e": [{"site": "Sr", "mean": 2.44, "tensor": [[2.31, 0, 0], [0, 2.31, 0], [0, 0, 2.69]]}, {"site": "Cu", "mean": 1.96, "tensor": [[2.77, 0, 0], [0, 2.77, 0], [0, 0, 0.32]]}, {"site": "O", "mean": -2.11, "tensor": [[-1.81, 0, 0], [0, -3.19, 0], [0, 0, -1.31]]}, {"site": "F", "mean": -1.31, "tensor": [[-1.2, 0, 0], [0, -1.2, 0], [0, 0, -1.54]]}]}, "structure": {"cell": {"a": 3.957, "c": 12.812}, "sites": [["Sr", "4e", 0, 0, 0.3658], ["Cu", "2a", 0, 0, 0], ["O", "4c", 0, 0.5, 0], ["F", "4d", 0, 0.5, 0.25]], "relaxed_in": "r²SCAN", "starting_structure": "a calculated one from the Materials Project"}, "ground_state": {"method": "r²SCAN", "program": "dft", "energy_above_hull_meV_per_atom": 22, "magnetic_order": "antiferromagnetic"}, "notes_on_the_results": {"notes": ["Where the gap without exact exchange is narrow or closed, as it is here, HSE06's electronic permittivity can be far off.", "The remaining notes are on the crystal's structure and ground state.", "Without a U, the gap in r²SCAN of a compound with moments on an open d shell can be several times too narrow."]}, "run_times": {"this_property": ["HSE06 single point (14 atoms, 36 k-points, spin-polarised): 30 s on 16 vCPUs (Intel Xeon).", "HSE06 DFPT permittivity and Born charges with their ground state (14 atoms, 36 k-points, further k-points of its own for the field's response, spin-polarised): 99 s on 32 vCPUs (AMD EPYC).", "Together these used 61 vCPU-minutes."]}}